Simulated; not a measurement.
{"formula": "Mg14ZrAl", "space_group": "P-6m2", "property": "electric field gradients and quadrupole couplings", "method": {"name": "r²SCAN", "program": "dft", "known_error": "In our tests on 74 crystals, none a known magnet or with a U, 83 quadrupole couplings lay typically 10% from the measured ones, but small ones can be far off, and in four salts with nearly degenerate d orbitals Fe's Mössbauer splittings were mostly 1.6 to 3 times too large."}, "notes": ["The gradients are for atoms at rest. Vzz is the tensor's principal value of largest size. A coupling is the size of eQVzz/h, for the isotope's tabulated quadrupole moment Q (Stone, IAEA, INDC(NDS)-0833, 2021). A site's number counts its element's sites in the structure's order.", "The gradients are those of the magnetic state, whose order, uneven filling of the orbitals or slight distortion can give a site a gradient or an asymmetry that the structure's symmetry forbids. Where it makes a site's atoms differ, the largest is given. An NQR line leaves out the hyperfine field of that order, which would split it."], "caution": "Some of these results are doubtful; see the notes after them.", "structure": {"cell": {"a": 6.331, "c": 10.152}, "sites": [["Mg", "2g", 0, 0, 0.2412], ["Mg", "3j", 0.8286, 0.1714, 0], ["Mg", "3k", 0.8354, 0.1646, 0.5], ["Mg", "6n", 0.495, 0.505, 0.2541], ["Zr", "1c", "1/3", "2/3", 0], ["Al", "1d", "1/3", "2/3", 0.5]], "relaxed_in": "r²SCAN", "starting_structure": "a calculated one from the Alexandria database"}, "values": {"sites": {"Mg1": {"Vzz_1e21_V_per_m2": -0.16, "asymmetry": 0.0, "isotope": "25Mg", "quadrupole_coupling_size_MHz": 0.784, "highest_NQR_line_MHz": 0.235}, "Mg2": {"Vzz_1e21_V_per_m2": -1.73, "asymmetry": 0.08, "isotope": "25Mg", "quadrupole_coupling_size_MHz": 8.32, "highest_NQR_line_MHz": 2.49}, "Mg3": {"Vzz_1e21_V_per_m2": -0.24, "asymmetry": 0.97, "isotope": "25Mg", "quadrupole_coupling_size_MHz": 1.16, "highest_NQR_line_MHz": 0.309}, "Mg4": {"Vzz_1e21_V_per_m2": -0.68, "asymmetry": 0.3, "isotope": "25Mg", "quadrupole_coupling_size_MHz": 3.29, "highest_NQR_line_MHz": 0.97}, "Zr": {"Vzz_1e21_V_per_m2": 1.47, "asymmetry": 0.0, "isotope": "91Zr", "quadrupole_coupling_size_MHz": 6.27, "highest_NQR_line_MHz": 1.88}, "Al": {"Vzz_1e21_V_per_m2": -0.49, "asymmetry": 0.0, "Vzz_axis": "along c", "isotope": "27Al", "quadrupole_coupling_size_MHz": 1.73, "highest_NQR_line_MHz": 0.519}}}, "ground_state": {"method": "r²SCAN", "program": "dft", "energy_above_hull_meV_per_atom": 89, "magnetic_order": "ferromagnetic", "kind_of_order_is_decided_in_this_method": false}, "notes_on_the_results": {"notes": ["At Al, a coarser mesh of k-points changes the gradient by 24%.", "By Löwdin's projections, Al's p orbital along the axis of Vzz holds 1.23 electrons, and the two across it 1.20 each on average. These counts move charge from anions to cations, so they compare only between sites with like neighbours, and to about 0.03 electron. In our tests an imbalance of under 0.2 electron followed the gradient poorly.", "At Mg1, Mg2, Mg3, Mg4 and Zr, a coarser mesh of k-points may change the gradient by up to a quarter, or by 0.04 × 10²¹ V/m² where it is small.", "Where the asymmetry is near 1, Vzz's sign and axis say little.", "The remaining notes are on the crystal's structure and ground state.", "Another structure of this formula, one from the Materials Project in space group Amm2, lies 21 meV per atom below the crystal.", "The magnetic order is undecided, since the lowest states are too close to rank with confidence. DFT often gives a metal weak moments that the real one lacks, so this one's may not be real."]}, "run_times": {"this_property": ["r²SCAN single point with electric field gradients, 2 runs (16 atoms, spin-polarised): 37 s (320 k-points) and 80 s (700 k-points) on 16 vCPUs (Intel Xeon).", "r²SCAN single point (16 atoms, 756 k-points, spin-polarised): 75 s on 16 vCPUs (Intel Xeon).", "Together these used 51 vCPU-minutes."]}}